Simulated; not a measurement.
{"material": "YGa₆ on Si(111)", "family": "metallic compounds on silicon and germanium", "design": {"semiconductor": "Si", "face": "(111)", "contact": "YGa6"}, "name": "YGa₆ on Si(111)", "semiconductor": "Si", "semiconductor_face": "(111)", "contact": "YGa6", "contact_structure": "relaxed from COD 1523759", "contact_space_group": "P4/nbm", "spin": "none, so any magnetic order is left out", "terminating_element": null, "segregated_element": null, "method": "Periodic cells of alternating semiconductor and contact, each with two interfaces and its own orientation of the contact, which takes the strain. The learned potential PET-MAD chose each cell's endings and arrangement. Our DFT code then relaxed all but the semiconductor's middle in r²SCAN (PAW, 480 eV). A barrier joins r²SCAN's Fermi level to the bulk's HSE06 band edges through the electrostatic potential in that middle, with spin–orbit coupling in the valence edge. It and the interface energy are means of the cell's two interfaces. The interface energy is against the bulk semiconductor and the strained contact, whose strain energy is the learned potential's, at the chemical potentials given, which are in the middle of any range that is left free, and against the pure element for any added atoms. That with no reservoir has each cell at the potentials that favour it least, of those that the two crystals allow. A relaxation has settled once its forces are under 0.12 eV/Å and the next step promises under 0.03 eV, or once they are under 0.35 eV/Å and two steps have gained under 0.03 eV.", "check_against_measurements": {"summary": "This method failed its comparison with measurements on such contacts. Against published barriers of 12 compound contacts on Si and Ge, half of them sputtered nitrides and most with one reading, it was 0.30 eV off (root mean square). The difference between two contacts was 0.36 eV off, which is worse than the 0.26 eV of predicting none, and had the right sign in only 7 of 18 pairs that differ by 0.2 eV or more. Three of the nitrides, including the worst miss, had an amorphous layer at the interface, which the calculation lacks, but it fails without them too. SiGe and interface energies are unchecked. So these values are this method's, and aren't known to be a real contact's.", "properties": {}}, "notes": ["every interface is clean and at 0 K; the search lets the outer 3 to 4 Å of each crystal mix, which for a reactive metal can take up most or all of the contact, as that may be only 11 Å thick", "the search is short and can miss the lowest arrangement, and the barriers have no image lowering or band bending", "the k-mesh is shifted to leave out the zone's centre, so states at a band's very edge aren't sampled; a negative barrier means that the Fermi level lies in the band, and its size is rough", "VASP supplied the band edges' small steps from the k-mesh to the true extrema, and the spin–orbit shift"], "electron_barrier_eV": 0.4, "hole_barrier_eV": 0.71, "hse06_band_gap_eV": 1.12, "interface_energy_J_per_m2": 0.5, "interface_energy_with_no_reservoir_J_per_m2": 0.87, "values_are": "means over the cells", "cells_without_a_result": 0, "barrier_standard_error_eV": 0.1, "barrier_standard_error_is": "from the 0.14 eV by which such a contact's cells usually scatter", "chemical_potentials_against_the_elements_eV": {"Si": 0.0, "Y": -1.23, "Ga": -0.2}, "cells": [{"contact_face": "(101)", "contact_strains_percent": [4.5, -2.7], "area_angstrom2": 115.3, "formula": "Ga81Si144Y18", "electron_barrier_eV": 0.42, "hole_barrier_eV": 0.7, "interface_energy_J_per_m2": 0.49, "k_mesh": [4, 4, 1], "largest_force_eV_per_angstrom": 0.064, "relaxation_settled": true, "thickest_mixed_layer_angstrom": 0.0, "contact_atoms": 99, "contact_atoms_over_3.6_angstrom_from_the_semiconductors": 75, "structure_from_the_learned_potential": {"lattice_angstrom": [[11.539, 0.0, 0.0], [-5.77, 9.993, 0.0], [-7.37, 4.303, 42.25]], "species": ["Ga", "Y", "Ga", "Y", "Ga", "Ga", "Ga", "Ga", "Ga", "Ga", "Ga", "Y", "Y", "Ga", "Ga", "Ga", "Ga", "Ga", "Y", "Ga", "Y", "Ga", "Ga", "Si", "Si", "Si", "Si", "Si", "Si", "Si", "Si", "Si", "Si", "Si", "Si", "Si", "Si", "Si", "Si", "Si", "Si", "Si", "Si", "Si", "Si", "Si", "Si", "Si", "Si", "Si", "Si", "Si", "Si", "Si", "Si", "Si", "Si", "Si", "Si", "Si", "Si", "Si", "Si", "Si", "Si", "Si", "Si", "Si", "Si", "Si", "Si", "Si", "Si", "Si", "Si", "Si", "Si", "Si", "Si", "Si", "Si", "Si", "Si", "Si", "Si", "Si", "Si", "Si", "Si", "Si", "Si", "Si", "Si", "Si", "Si", "Si", "Si", "Si", "Si", "Si", "Si", "Si", "Si", "Si", "Si", "Si", "Si", "Si", "Si", "Si", "Si", "Si", "Si", "Si", "Si", "Si", "Si", "Si", "Si", "Si", "Si", "Si", "Si", "Si", "Si", "Si", "Si", "Si", "Si", "Si", "Si", "Si", "Si", "Si", "Si", "Si", "Si", "Si", "Si", "Si", "Si", "Si", "Si", "Si", "Si", "Si", "Si", "Si", "Si", "Si", "Si", "Si", "Si", "Si", "Si", "Si", "Si", "Si", "Si", "Si", "Si", "Si", "Si", "Si", "Si", "Si", "Si", "Y", "Ga", "Y", "Ga", "Ga", "Ga", "Ga", "Ga", "Ga", "Y", "Ga", "Y", "Ga", "Ga", "Ga", "Ga", "Ga", "Ga", "Ga", "Ga", "Ga", "Y", "Y", "Ga", "Ga", "Ga", "Ga", "Ga", "Ga", "Ga", "Ga", "Ga", "Ga", "Ga", "Y", "Y", "Ga", "Ga", "Ga", "Ga", "Ga", "Ga", "Ga", "Ga", "Ga", "Ga", "Ga", "Ga", "Y", "Y", "Ga", "Ga", "Ga", "Ga", "Ga", "Ga", "Ga", "Ga", "Ga", "Ga", "Ga", "Ga", "Y", "Y", "Ga", "Ga", "Ga", "Ga", "Ga", "Ga", "Ga", "Ga", "Ga", "Ga", "Ga", "Ga"], "cartesian_positions_angstrom": [[-1.893, 7.268, -16.509], [2.142, 3.902, -16.552], [3.874, 7.29, -16.276], [7.944, 3.972, -16.537], [6.599, 6.734, -16.104], [-0.763, 5.133, -15.788], [4.818, 4.859, -15.806], [1.231, 6.821, -15.445], [6.064, 9.034, -15.135], [7.925, 0.879, -14.912], [-1.704, 9.238, -15.041], [-0.613, 1.868, -14.396], [5.168, 1.932, -14.373], [3.719, 9.099, -14.124], [0.588, 8.849, -14.012], [6.35, 4.828, -13.861], [2.378, 2.441, -13.802], [1.042, 4.635, -13.711], [-3.254, 7.089, -13.666], [-3.698, 9.989, -13.651], [3.645, 6.184, -13.506], [8.035, 2.953, -13.58], [-1.541, 4.521, -13.456], [0.098, 8.897, -11.552], [3.85, 8.835, -11.579], [3.817, 2.262, -11.536], [5.836, 5.527, -11.474], [-0.08, 2.202, -11.494], [1.79, 5.445, -11.377], [-3.812, 8.994, -11.365], [-1.899, 5.552, -11.287], [7.706, 2.259, -11.317], [3.82, 6.62, -10.655], [3.944, 0.041, -10.674], [1.974, 9.975, -10.658], [-3.847, 6.725, -10.618], [5.727, 9.982, -10.641], [5.742, 3.33, -10.601], [0.005, 6.737, -10.59], [1.857, 3.234, -10.594], [-1.915, 3.321, -10.472], [-1.881, 10.013, -8.291], [3.843, 6.64, -8.273], [1.954, 9.998, -8.284], [5.757, 9.981, -8.273], [-3.836, 6.684, -8.245], [5.76, 3.337, -8.243], [0.011, 6.683, -8.238], [1.912, 3.3, -8.238], [-1.913, 3.342, -8.16], [5.763, 7.771, -7.475], [1.935, 7.787, -7.47], [1.932, 1.079, -7.475], [-1.907, 7.8, -7.468], [5.798, 1.112, -7.466], [7.685, 4.454, -7.46], [3.831, 4.421, -7.464], [9.628, 1.106, -7.449], [0.017, 4.457, -7.449], [7.693, 4.442, -5.104], [5.77, 7.773, -5.104], [9.616, 1.11, -5.104], [0.0, 4.442, -5.104], [-1.923, 7.773, -5.104], [1.923, 1.11, -5.104], [3.846, 4.442, -5.104], [1.923, 7.773, -5.104], [5.77, 1.11, -5.104], [-1.923, 5.552, -4.318], [-3.846, 8.883, -4.318], [0.0, 2.221, -4.318], [1.923, 5.552, -4.318], [0.0, 8.883, -4.318], [3.846, 2.221, -4.318], [5.77, 5.552, -4.318], [3.846, 8.883, -4.318], [7.693, 2.221, -4.318], [-1.923, 5.552, -1.963], [-3.846, 8.883, -1.963], [0.0, 2.221, -1.963], [1.923, 5.552, -1.963], [0.0, 8.883, -1.963], [3.846, 2.221, -1.963], [5.77, 5.552, -1.963], [3.846, 8.883, -1.963], [7.693, 2.221, -1.963], [0.0, 6.662, -1.178], [-1.923, 9.993, -1.178], [1.923, 3.331, -1.178], [3.846, 6.662, -1.178], [1.923, 9.993, -1.178], [5.77, 3.331, -1.178], [-3.846, 6.662, -1.178], [0.0, 0.0, -1.178], [-1.923, 3.331, -1.178], [0.0, 6.662, 1.178], [-1.923, 9.993, 1.178], [1.923, 3.331, 1.178], [3.846, 6.662, 1.178], [1.923, 9.993, 1.178], [5.77, 3.331, 1.178], [-3.846, 6.662, 1.178], [5.77, 9.993, 1.178], [-1.923, 3.331, 1.178], [1.923, 7.773, 1.963], [5.77, 1.11, 1.963], [3.846, 4.442, 1.963], [5.77, 7.773, 1.963], [9.616, 1.11, 1.963], [7.693, 4.442, 1.963], [-1.923, 7.773, 1.963], [1.923, 1.11, 1.963], [0.0, 4.442, 1.963], [1.923, 7.773, 4.318], [5.77, 1.11, 4.318], [3.846, 4.442, 4.318], [5.77, 7.773, 4.318], [9.616, 1.11, 4.318], [7.693, 4.442, 4.318], [-1.923, 7.773, 4.318], [1.923, 1.11, 4.318], [0.0, 4.442, 4.318], [3.846, 8.883, 5.104], [7.693, 2.221, 5.104], [5.77, 5.552, 5.104], [-3.846, 8.883, 5.104], [0.0, 2.221, 5.104], [-1.923, 5.552, 5.104], [0.0, 8.883, 5.104], [3.846, 2.221, 5.104], [1.923, 5.552, 5.104], [-1.925, 5.519, 7.448], [1.909, 5.576, 7.449], [5.764, 5.544, 7.453], [-3.849, 8.878, 7.459], [7.683, 2.194, 7.463], [3.836, 2.226, 7.471], [-0.001, 2.219, 7.473], [-0.011, 8.905, 7.47], [3.843, 8.911, 7.479], [7.702, 6.64, 8.195], [-0.024, 6.674, 8.199], [3.839, 6.676, 8.202], [9.597, 3.292, 8.257], [5.775, 3.32, 8.236], [3.824, 0.009, 8.257], [1.917, 3.364, 8.255], [0.014, 0.009, 8.282], [1.915, 9.992, 8.327], [-3.792, 6.642, 10.529], [-0.103, 6.696, 10.532], [3.843, 6.689, 10.539], [9.593, 3.206, 10.63], [-1.999, 9.964, 10.616], [5.79, 3.273, 10.596], [1.914, 3.394, 10.626], [0.077, 0.012, 10.66], [1.907, 9.941, 10.744], [5.809, 7.737, 11.287], [7.71, 4.421, 11.385], [-0.137, 4.494, 11.369], [1.87, 7.657, 11.418], [-1.966, 7.766, 11.524], [3.958, 4.509, 11.375], [5.657, 1.067, 11.453], [1.944, 1.192, 11.537], [9.707, 1.007, 11.572], [7.651, 1.848, 13.393], [6.314, 7.126, 13.529], [1.967, 3.869, 13.483], [7.512, 4.917, 13.795], [1.038, 6.956, 13.652], [-0.722, 5.175, 13.683], [4.693, 5.179, 13.703], [4.911, 0.921, 13.941], [2.409, 0.905, 14.004], [3.578, 8.133, 14.24], [10.411, 0.995, 14.415], [-2.218, 7.961, 14.437], [-5.054, 9.211, 14.783], [0.641, 9.091, 14.827], [5.606, 3.161, 15.232], [-0.354, 3.166, 15.426], [3.457, 4.946, 15.842], [-2.346, 5.066, 15.699], [8.301, 0.133, 16.139], [2.373, 2.642, 16.105], [8.199, 2.796, 16.14], [6.277, 6.208, 16.48], [0.58, 6.024, 16.404], [-3.8, 9.043, 16.986], [4.934, 9.04, 16.937], [-0.488, 8.871, 17.094], [3.35, 7.052, 17.167], [-2.299, 6.971, 17.301], [6.269, 3.278, 17.795], [0.472, 3.176, 17.89], [10.718, 1.036, 18.387], [4.927, 1.07, 18.224], [7.708, 1.134, 18.331], [2.088, 1.159, 18.234], [3.48, 4.046, 18.785], [-2.292, 4.101, 18.761], [1.373, 7.724, 18.685], [-4.373, 7.536, 19.042], [4.425, 6.952, 19.49], [-1.306, 6.883, 19.624], [0.668, 5.163, 19.399], [6.392, 5.116, 19.438], [9.142, 1.248, 20.382], [3.411, 1.221, 20.364], [5.058, 9.192, 20.52], [-0.727, 9.197, 20.407], [2.223, 8.946, 20.672], [-3.547, 8.992, 20.857], [0.516, 2.085, 21.032], [6.288, 2.162, 20.961], [2.499, 5.64, 21.109], [-3.291, 5.552, 21.187], [5.218, 4.986, 21.708], [-0.486, 4.911, 21.717], [3.335, 3.185, 21.83], [9.176, 3.157, 21.9], [0.506, 9.25, 22.596], [-5.254, 9.345, 22.762], [4.981, 7.114, 22.997], [-0.727, 7.029, 23.016], [2.046, 7.202, 22.96], [-3.753, 7.229, 22.937], [3.434, 0.203, 23.426], [9.188, 0.146, 23.324], [1.415, 3.6, 23.477], [7.18, 3.805, 23.422], [4.454, 3.138, 24.105], [-1.587, 2.96, 24.353], [0.443, 1.317, 24.256], [6.325, 1.283, 23.952], [3.471, 7.378, 25.049], [-2.321, 7.251, 24.977], [5.048, 5.291, 25.329], [-0.793, 5.175, 25.164], [1.954, 5.312, 25.16], [7.636, 5.272, 25.448]]}, "structure_relaxed_in_r2scan": {"lattice_angstrom": [[11.539, 0.0, 0.0], [-5.77, 9.993, 0.0], [-7.351, 4.318, 42.256]], "species": ["Ga", "Y", "Ga", "Y", "Ga", "Ga", "Ga", "Ga", "Ga", "Ga", "Ga", "Y", "Y", "Ga", "Ga", "Ga", "Ga", "Ga", "Y", "Ga", "Y", "Ga", "Ga", "Si", "Si", "Si", "Si", "Si", "Si", "Si", "Si", "Si", "Si", "Si", "Si", "Si", "Si", "Si", "Si", "Si", "Si", "Si", "Si", "Si", "Si", "Si", "Si", "Si", "Si", "Si", "Si", "Si", "Si", "Si", "Si", "Si", "Si", "Si", "Si", "Si", "Si", "Si", "Si", "Si", "Si", "Si", "Si", "Si", "Si", "Si", "Si", "Si", "Si", "Si", "Si", "Si", "Si", "Si", "Si", "Si", "Si", "Si", "Si", "Si", "Si", "Si", "Si", "Si", "Si", "Si", "Si", "Si", "Si", "Si", "Si", "Si", "Si", "Si", "Si", "Si", "Si", "Si", "Si", "Si", "Si", "Si", "Si", "Si", "Si", "Si", "Si", "Si", "Si", "Si", "Si", "Si", "Si", "Si", "Si", "Si", "Si", "Si", "Si", "Si", "Si", "Si", "Si", "Si", "Si", "Si", "Si", "Si", "Si", "Si", "Si", "Si", "Si", "Si", "Si", "Si", "Si", "Si", "Si", "Si", "Si", "Si", "Si", "Si", "Si", "Si", "Si", "Si", "Si", "Si", "Si", "Si", "Si", "Si", "Si", "Si", "Si", "Si", "Si", "Si", "Si", "Si", "Si", "Y", "Ga", "Y", "Ga", "Ga", "Ga", "Ga", "Ga", "Ga", "Y", "Ga", "Y", "Ga", "Ga", "Ga", "Ga", "Ga", "Ga", "Ga", "Ga", "Ga", "Y", "Y", "Ga", "Ga", "Ga", "Ga", "Ga", "Ga", "Ga", "Ga", "Ga", "Ga", "Ga", "Y", "Y", "Ga", "Ga", "Ga", "Ga", "Ga", "Ga", "Ga", "Ga", "Ga", "Ga", "Ga", "Ga", "Y", "Y", "Ga", "Ga", "Ga", "Ga", "Ga", "Ga", "Ga", "Ga", "Ga", "Ga", "Ga", "Ga", "Y", "Y", "Ga", "Ga", "Ga", "Ga", "Ga", "Ga", "Ga", "Ga", "Ga", "Ga", "Ga", "Ga"], "cartesian_positions_angstrom": [[-1.907, 7.266, -16.479], [2.143, 3.94, -16.538], [3.907, 7.317, -16.244], [7.922, 3.934, -16.545], [6.624, 6.743, -16.052], [-0.808, 5.117, -15.793], [4.826, 4.864, -15.775], [1.215, 6.765, -15.405], [6.102, 9.088, -15.177], [7.928, 0.874, -14.924], [-1.711, 9.292, -15.072], [-0.631, 1.912, -14.4], [5.17, 1.953, -14.353], [3.745, 9.08, -14.158], [0.575, 8.851, -14.025], [6.416, 4.832, -13.869], [2.391, 2.466, -13.823], [0.997, 4.635, -13.72], [-3.198, 7.136, -13.654], [-3.694, 10.018, -13.654], [3.609, 6.139, -13.471], [8.039, 2.917, -13.558], [-1.581, 4.531, -13.48], [0.086, 8.887, -11.555], [3.84, 8.816, -11.581], [3.815, 2.293, -11.53], [5.839, 5.526, -11.491], [-0.083, 2.186, -11.51], [1.774, 5.432, -11.362], [-3.816, 8.999, -11.368], [-1.901, 5.543, -11.296], [7.695, 2.261, -11.288], [3.817, 6.619, -10.634], [3.94, 0.058, -10.678], [1.967, 9.973, -10.666], [-3.851, 6.73, -10.616], [5.717, 9.973, -10.643], [5.737, 3.344, -10.586], [-0.004, 6.73, -10.583], [1.842, 3.225, -10.574], [-1.907, 3.314, -10.476], [-1.882, 10.018, -8.297], [3.841, 6.632, -8.254], [1.954, 9.996, -8.289], [5.75, 9.971, -8.277], [-3.835, 6.679, -8.243], [5.76, 3.337, -8.235], [0.004, 6.678, -8.232], [1.908, 3.295, -8.232], [-1.913, 3.336, -8.163], [5.762, 7.767, -7.472], [1.93, 7.787, -7.472], [1.925, 1.074, -7.476], [-1.912, 7.804, -7.469], [5.796, 1.11, -7.468], [7.686, 4.453, -7.456], [3.83, 4.415, -7.458], [9.628, 1.1, -7.448], [0.014, 4.452, -7.445], [7.693, 4.442, -5.104], [5.77, 7.773, -5.104], [9.616, 1.11, -5.104], [0.0, 4.442, -5.104], [-1.923, 7.773, -5.104], [1.923, 1.11, -5.104], [3.846, 4.442, -5.104], [1.923, 7.773, -5.104], [5.77, 1.11, -5.104], [-1.923, 5.552, -4.318], [-3.846, 8.883, -4.318], [0.0, 2.221, -4.318], [1.923, 5.552, -4.318], [0.0, 8.883, -4.318], [3.846, 2.221, -4.318], [5.77, 5.552, -4.318], [3.846, 8.883, -4.318], [7.693, 2.221, -4.318], [-1.923, 5.552, -1.963], [-3.846, 8.883, -1.963], [0.0, 2.221, -1.963], [1.923, 5.552, -1.963], [0.0, 8.883, -1.963], [3.846, 2.221, -1.963], [5.77, 5.552, -1.963], [3.846, 8.883, -1.963], [7.693, 2.221, -1.963], [0.0, 6.662, -1.178], [-1.923, 9.993, -1.178], [1.923, 3.331, -1.178], [3.846, 6.662, -1.178], [1.923, 9.993, -1.178], [5.77, 3.331, -1.178], [-3.846, 6.662, -1.178], [0.0, 0.0, -1.178], [-1.923, 3.331, -1.178], [0.0, 6.662, 1.178], [-1.923, 9.993, 1.178], [1.923, 3.331, 1.178], [3.846, 6.662, 1.178], [1.923, 9.993, 1.178], [5.77, 3.331, 1.178], [-3.846, 6.662, 1.178], [5.77, 9.993, 1.178], [-1.923, 3.331, 1.178], [1.923, 7.773, 1.963], [5.77, 1.11, 1.963], [3.846, 4.442, 1.963], [5.77, 7.773, 1.963], [9.616, 1.11, 1.963], [7.693, 4.442, 1.963], [-1.923, 7.773, 1.963], [1.923, 1.11, 1.963], [0.0, 4.442, 1.963], [1.923, 7.773, 4.318], [5.77, 1.11, 4.318], [3.846, 4.442, 4.318], [5.77, 7.773, 4.318], [9.616, 1.11, 4.318], [7.693, 4.442, 4.318], [-1.923, 7.773, 4.318], [1.923, 1.11, 4.318], [0.0, 4.442, 4.318], [3.846, 8.883, 5.104], [7.693, 2.221, 5.104], [5.77, 5.552, 5.104], [-3.846, 8.883, 5.104], [0.0, 2.221, 5.104], [-1.923, 5.552, 5.104], [0.0, 8.883, 5.104], [3.846, 2.221, 5.104], [1.923, 5.552, 5.104], [-1.916, 5.519, 7.443], [1.912, 5.576, 7.447], [5.769, 5.544, 7.447], [-3.849, 8.879, 7.461], [7.688, 2.194, 7.464], [3.842, 2.222, 7.471], [0.003, 2.214, 7.477], [-0.009, 8.903, 7.474], [3.848, 8.91, 7.478], [7.71, 6.636, 8.182], [-0.02, 6.673, 8.206], [3.843, 6.675, 8.194], [9.602, 3.294, 8.257], [5.778, 3.322, 8.237], [3.825, 0.009, 8.268], [1.923, 3.365, 8.246], [0.014, 0.006, 8.295], [1.917, 9.989, 8.327], [-3.79, 6.627, 10.502], [-0.097, 6.69, 10.538], [3.845, 6.675, 10.526], [9.595, 3.206, 10.629], [-2.01, 9.945, 10.627], [5.791, 3.264, 10.595], [1.916, 3.376, 10.618], [0.068, 0.001, 10.677], [1.896, 9.933, 10.74], [5.815, 7.716, 11.268], [7.71, 4.413, 11.383], [-0.136, 4.484, 11.377], [1.884, 7.654, 11.43], [-1.976, 7.744, 11.516], [3.967, 4.505, 11.396], [5.643, 1.062, 11.457], [1.936, 1.181, 11.552], [9.691, 1.004, 11.57], [7.624, 1.798, 13.399], [6.347, 7.105, 13.503], [1.956, 3.865, 13.462], [7.55, 4.911, 13.793], [0.985, 6.967, 13.638], [-0.735, 5.173, 13.699], [4.725, 5.184, 13.728], [4.886, 0.896, 13.974], [2.378, 0.897, 14.029], [3.58, 8.056, 14.251], [10.401, 0.955, 14.464], [-2.209, 7.923, 14.424], [-5.068, 9.176, 14.779], [0.634, 9.078, 14.857], [5.552, 3.152, 15.21], [-0.361, 3.163, 15.448], [3.412, 4.991, 15.807], [-2.321, 5.078, 15.709], [8.306, 0.164, 16.086], [2.35, 2.689, 16.087], [8.109, 2.84, 16.1], [6.29, 6.205, 16.473], [0.571, 6.043, 16.411], [-3.867, 9.005, 17.007], [4.929, 9.022, 16.955], [-0.504, 8.852, 17.095], [3.359, 7.035, 17.207], [-2.3, 6.987, 17.289], [6.232, 3.252, 17.796], [0.453, 3.16, 17.919], [10.77, 0.996, 18.418], [4.956, 1.034, 18.253], [7.733, 1.139, 18.298], [2.138, 1.161, 18.167], [3.47, 4.021, 18.759], [-2.32, 4.089, 18.716], [1.35, 7.702, 18.691], [-4.411, 7.54, 19.077], [4.43, 6.913, 19.509], [-1.304, 6.85, 19.609], [0.673, 5.136, 19.409], [6.383, 5.091, 19.451], [9.137, 1.264, 20.356], [3.403, 1.226, 20.352], [5.073, 9.182, 20.5], [-0.711, 9.18, 20.392], [2.224, 8.967, 20.645], [-3.51, 8.989, 20.868], [0.54, 2.144, 21.014], [6.3, 2.207, 20.972], [2.536, 5.644, 21.09], [-3.293, 5.51, 21.198], [5.234, 4.988, 21.768], [-0.501, 4.914, 21.719], [3.371, 3.193, 21.817], [9.193, 3.14, 21.908], [0.501, 9.287, 22.598], [-5.264, 9.387, 22.749], [4.988, 7.151, 22.991], [-0.665, 7.03, 23.026], [2.092, 7.253, 22.908], [-3.714, 7.263, 22.897], [3.446, 0.199, 23.446], [9.172, 0.194, 23.335], [1.489, 3.528, 23.513], [7.182, 3.84, 23.421], [4.471, 3.168, 24.129], [-1.616, 2.989, 24.373], [0.44, 1.309, 24.326], [6.333, 1.312, 23.972], [3.482, 7.401, 25.038], [-2.318, 7.298, 24.96], [5.088, 5.345, 25.348], [-0.762, 5.211, 25.135], [1.927, 5.364, 25.094], [7.652, 5.321, 25.43]]}}, {"contact_face": "(101)", "contact_strains_percent": [4.5, -2.7], "area_angstrom2": 115.3, "formula": "Ga83Si144Y18", "electron_barrier_eV": 0.39, "hole_barrier_eV": 0.73, "interface_energy_J_per_m2": 0.51, "k_mesh": [4, 4, 1], "largest_force_eV_per_angstrom": 0.044, "relaxation_settled": true, "thickest_mixed_layer_angstrom": 0.0, "contact_atoms": 101, "contact_atoms_over_3.6_angstrom_from_the_semiconductors": 77, "structure_from_the_learned_potential": {"lattice_angstrom": [[11.539, 0.0, 0.0], [-5.77, 9.993, 0.0], [-6.888, 3.829, 42.395]], "species": ["Ga", "Ga", "Y", "Ga", "Y", "Ga", "Ga", "Ga", "Ga", "Ga", "Ga", "Ga", "Ga", "Y", "Y", "Ga", "Ga", "Y", "Ga", "Ga", "Ga", "Ga", "Ga", "Ga", "Y", "Si", "Si", "Si", "Si", "Si", "Si", "Si", "Si", "Si", "Si", "Si", "Si", "Si", "Si", "Si", "Si", "Si", "Si", "Si", "Si", "Si", "Si", "Si", "Si", "Si", "Si", "Si", "Si", "Si", "Si", "Si", "Si", "Si", "Si", "Si", "Si", "Si", "Si", "Si", "Si", "Si", "Si", "Si", "Si", "Si", "Si", "Si", "Si", "Si", "Si", "Si", "Si", "Si", "Si", "Si", "Si", "Si", "Si", "Si", "Si", "Si", "Si", "Si", "Si", "Si", "Si", "Si", "Si", "Si", "Si", "Si", "Si", "Si", "Si", "Si", "Si", "Si", "Si", "Si", "Si", "Si", "Si", "Si", "Si", "Si", "Si", "Si", "Si", "Si", "Si", "Si", "Si", "Si", "Si", "Si", "Si", "Si", "Si", "Si", "Si", "Si", "Si", "Si", "Si", "Si", "Si", "Si", "Si", "Si", "Si", "Si", "Si", "Si", "Si", "Si", "Si", "Si", "Si", "Si", "Si", "Si", "Si", "Si", "Si", "Si", "Si", "Si", "Si", "Si", "Si", "Si", "Si", "Si", "Si", "Si", "Si", "Si", "Si", "Si", "Si", "Si", "Si", "Si", "Si", "Y", "Ga", "Y", "Ga", "Ga", "Ga", "Y", "Ga", "Ga", "Ga", "Ga", "Y", "Ga", "Ga", "Ga", "Ga", "Ga", "Ga", "Ga", "Ga", "Y", "Y", "Ga", "Ga", "Ga", "Ga", "Ga", "Ga", "Ga", "Ga", "Ga", "Ga", "Ga", "Ga", "Ga", "Ga", "Y", "Y", "Ga", "Ga", "Ga", "Ga", "Ga", "Ga", "Ga", "Ga", "Ga", "Ga", "Ga", "Ga", "Y", "Y", "Ga", "Ga", "Ga", "Ga", "Ga", "Ga", "Ga", "Ga", "Ga", "Ga", "Ga", "Ga", "Y", "Y", "Ga", "Ga", "Ga", "Ga", "Ga", "Ga", "Ga", "Ga", "Ga", "Ga"], "cartesian_positions_angstrom": [[9.535, 3.344, -16.88], [4.191, 6.141, -16.636], [2.753, 1.205, -16.495], [-4.781, 8.64, -16.818], [-0.14, 6.174, -16.407], [6.544, 1.29, -16.062], [1.602, 8.683, -15.915], [2.361, 4.494, -15.763], [-0.887, 9.347, -15.64], [4.747, 3.371, -15.287], [9.141, 0.292, -15.142], [5.648, 7.31, -15.054], [8.657, 4.58, -14.842], [-0.452, 2.481, -14.354], [-3.103, 7.561, -14.287], [7.968, 2.306, -14.036], [6.191, 5.04, -14.037], [3.089, 7.143, -13.795], [1.631, 0.242, -13.796], [0.047, 7.902, -13.768], [2.707, 2.548, -13.696], [5.093, 9.334, -13.638], [-1.022, 5.54, -13.557], [1.312, 4.714, -13.478], [5.305, 1.009, -13.258], [5.842, 5.473, -11.599], [7.662, 2.196, -11.528], [-3.819, 8.975, -11.518], [-0.023, 2.207, -11.465], [3.954, 8.884, -11.426], [0.04, 8.78, -11.412], [3.699, 2.312, -11.327], [1.922, 5.564, -11.29], [-1.863, 5.561, -11.334], [-3.846, 6.695, -10.738], [1.97, 9.969, -10.692], [3.955, 6.628, -10.684], [5.749, 3.322, -10.648], [9.589, 3.302, -10.636], [-1.909, 10.003, -10.613], [0.051, 0.033, -10.552], [1.796, 3.348, -10.476], [0.01, 6.642, -10.45], [-3.843, 6.682, -8.328], [1.94, 9.993, -8.298], [3.874, 6.652, -8.289], [5.77, 3.32, -8.275], [9.581, 3.324, -8.267], [-1.89, 10.006, -8.245], [-5.752, 9.986, -8.213], [1.904, 3.338, -8.16], [0.015, 6.675, -8.14], [7.681, 4.46, -7.486], [5.786, 7.762, -7.47], [5.801, 1.11, -7.468], [9.62, 1.109, -7.468], [-1.934, 7.782, -7.463], [3.856, 4.439, -7.466], [1.962, 7.783, -7.466], [1.94, 1.104, -7.448], [-0.036, 4.433, -7.441], [7.693, 4.442, -5.104], [5.77, 7.773, -5.104], [9.616, 1.11, -5.104], [0.0, 4.442, -5.104], [-1.923, 7.773, -5.104], [1.923, 1.11, -5.104], [3.846, 4.442, -5.104], [1.923, 7.773, -5.104], [5.77, 1.11, -5.104], [-1.923, 5.552, -4.318], [-3.846, 8.883, -4.318], [0.0, 2.221, -4.318], [1.923, 5.552, -4.318], [0.0, 8.883, -4.318], [3.846, 2.221, -4.318], [5.77, 5.552, -4.318], [3.846, 8.883, -4.318], [7.693, 2.221, -4.318], [-1.923, 5.552, -1.963], [-3.846, 8.883, -1.963], [0.0, 2.221, -1.963], [1.923, 5.552, -1.963], [0.0, 8.883, -1.963], [3.846, 2.221, -1.963], [5.77, 5.552, -1.963], [3.846, 8.883, -1.963], [7.693, 2.221, -1.963], [0.0, 6.662, -1.178], [-1.923, 9.993, -1.178], [1.923, 3.331, -1.178], [3.846, 6.662, -1.178], [1.923, 9.993, -1.178], [5.77, 3.331, -1.178], [-3.846, 6.662, -1.178], [0.0, 0.0, -1.178], [-1.923, 3.331, -1.178], [0.0, 6.662, 1.178], [-1.923, 9.993, 1.178], [1.923, 3.331, 1.178], [3.846, 6.662, 1.178], [1.923, 9.993, 1.178], [5.77, 3.331, 1.178], [-3.846, 6.662, 1.178], [5.77, 9.993, 1.178], [-1.923, 3.331, 1.178], [1.923, 7.773, 1.963], [5.77, 1.11, 1.963], [3.846, 4.442, 1.963], [5.77, 7.773, 1.963], [9.616, 1.11, 1.963], [7.693, 4.442, 1.963], [-1.923, 7.773, 1.963], [1.923, 1.11, 1.963], [0.0, 4.442, 1.963], [1.923, 7.773, 4.318], [5.77, 1.11, 4.318], [3.846, 4.442, 4.318], [5.77, 7.773, 4.318], [9.616, 1.11, 4.318], [7.693, 4.442, 4.318], [-1.923, 7.773, 4.318], [1.923, 1.11, 4.318], [0.0, 4.442, 4.318], [3.846, 8.883, 5.104], [7.693, 2.221, 5.104], [5.77, 5.552, 5.104], [-3.846, 8.883, 5.104], [0.0, 2.221, 5.104], [-1.923, 5.552, 5.104], [0.0, 8.883, 5.104], [3.846, 2.221, 5.104], [1.923, 5.552, 5.104], [5.79, 5.566, 7.444], [3.856, 8.875, 7.453], [-0.02, 8.869, 7.459], [3.818, 2.213, 7.459], [7.675, 2.205, 7.456], [-0.021, 2.203, 7.47], [1.908, 5.557, 7.475], [-3.835, 8.898, 7.465], [-1.923, 5.551, 7.481], [5.742, 3.334, 8.167], [3.855, 6.648, 8.209], [1.908, 9.964, 8.198], [1.888, 3.33, 8.256], [-3.829, 6.688, 8.257], [-5.765, 9.982, 8.267], [9.596, 3.317, 8.258], [3.86, 0.007, 8.287], [-0.011, 6.666, 8.303], [5.717, 3.372, 10.49], [3.935, 6.649, 10.545], [1.916, 9.962, 10.539], [-5.743, 9.942, 10.624], [1.832, 3.316, 10.627], [-3.86, 6.738, 10.619], [9.55, 3.28, 10.632], [3.877, 0.052, 10.671], [-0.03, 6.666, 10.702], [7.613, 4.489, 11.293], [2.011, 7.702, 11.35], [3.796, 4.439, 11.375], [9.612, 1.001, 11.393], [5.842, 1.222, 11.375], [1.915, 1.081, 11.491], [-1.948, 7.822, 11.529], [-0.126, 4.45, 11.523], [5.762, 7.766, 11.55], [0.229, 9.033, 13.273], [6.833, 4.423, 13.552], [1.687, 3.328, 13.577], [2.964, 7.808, 13.664], [9.078, 0.322, 13.726], [4.396, 4.51, 13.754], [9.446, 3.167, 13.671], [6.78, 1.831, 13.698], [2.056, 0.386, 13.968], [-0.606, 5.513, 14.149], [-2.535, 8.151, 14.032], [5.952, 7.628, 14.465], [-0.289, 0.9, 14.848], [-3.138, 5.839, 14.805], [3.679, 2.015, 15.35], [1.0, 6.928, 15.296], [3.406, 6.015, 15.564], [-0.126, 3.385, 15.872], [5.948, 0.984, 15.862], [-0.874, 8.741, 16.071], [5.865, 4.052, 16.437], [2.74, 9.027, 16.565], [2.246, 3.942, 16.464], [-5.454, 9.317, 16.931], [2.758, -0.066, 17.129], [-2.427, 4.257, 16.801], [-3.914, 6.568, 17.175], [-1.129, 1.448, 17.328], [5.001, 6.966, 17.246], [7.9, 1.961, 17.125], [3.117, 2.274, 18.171], [0.377, 7.251, 17.83], [-2.136, 7.748, 18.435], [0.645, 2.886, 18.496], [0.644, 0.271, 19.296], [-1.008, 5.267, 18.569], [2.581, 5.484, 19.036], [5.428, 0.468, 18.882], [4.312, 8.272, 19.292], [7.316, 3.302, 19.216], [5.944, 5.692, 19.251], [8.541, 0.833, 19.455], [1.758, 8.445, 19.532], [4.735, 3.446, 19.636], [-3.053, 9.151, 20.34], [-0.105, 4.068, 20.587], [-3.897, 6.711, 20.791], [-1.09, 1.676, 20.847], [5.679, 8.392, 21.348], [8.926, 4.191, 20.871], [-0.772, 7.05, 21.338], [2.136, 2.071, 21.297], [2.877, 7.198, 21.525], [6.035, 2.077, 21.388], [4.122, 4.412, 21.966], [1.155, 9.488, 21.836], [1.555, 5.088, 22.026], [4.389, 0.058, 21.919], [-0.325, 0.387, 22.923], [-3.173, 5.486, 22.964], [5.768, 5.998, 22.988], [8.668, 1.037, 22.887], [3.665, 8.493, 23.484], [7.004, 3.35, 23.272], [-0.94, 3.433, 23.653], [-3.844, 8.417, 23.538], [0.832, 6.344, 24.08], [4.121, 1.919, 23.635], [2.266, 3.813, 24.121], [-0.787, 8.955, 24.171], [-1.645, 6.545, 24.596], [1.387, 1.372, 24.403], [5.258, 7.109, 25.209], [8.119, 2.001, 25.164], [4.237, 4.659, 25.49], [1.344, 9.617, 25.283]]}, "structure_relaxed_in_r2scan": {"lattice_angstrom": [[11.539, 0.0, 0.0], [-5.77, 9.993, 0.0], [-6.86, 3.858, 42.425]], "species": ["Ga", "Ga", "Y", "Ga", "Y", "Ga", "Ga", "Ga", "Ga", "Ga", "Ga", "Ga", "Ga", "Y", "Y", "Ga", "Ga", "Y", "Ga", "Ga", "Ga", "Ga", "Ga", "Ga", "Y", "Si", "Si", "Si", "Si", "Si", "Si", "Si", "Si", "Si", "Si", "Si", "Si", "Si", "Si", "Si", "Si", "Si", "Si", "Si", "Si", "Si", "Si", "Si", "Si", "Si", "Si", "Si", "Si", "Si", "Si", "Si", "Si", "Si", "Si", "Si", "Si", "Si", "Si", "Si", "Si", "Si", "Si", "Si", "Si", "Si", "Si", "Si", "Si", "Si", "Si", "Si", "Si", "Si", "Si", "Si", "Si", "Si", "Si", "Si", "Si", "Si", "Si", "Si", "Si", "Si", "Si", "Si", "Si", "Si", "Si", "Si", "Si", "Si", "Si", "Si", "Si", "Si", "Si", "Si", "Si", "Si", "Si", "Si", "Si", "Si", "Si", "Si", "Si", "Si", "Si", "Si", "Si", "Si", "Si", "Si", "Si", "Si", "Si", "Si", "Si", "Si", "Si", "Si", "Si", "Si", "Si", "Si", "Si", "Si", "Si", "Si", "Si", "Si", "Si", "Si", "Si", "Si", "Si", "Si", "Si", "Si", "Si", "Si", "Si", "Si", "Si", "Si", "Si", "Si", "Si", "Si", "Si", "Si", "Si", "Si", "Si", "Si", "Si", "Si", "Si", "Si", "Si", "Si", "Si", "Y", "Ga", "Y", "Ga", "Ga", "Ga", "Y", "Ga", "Ga", "Ga", "Ga", "Y", "Ga", "Ga", "Ga", "Ga", "Ga", "Ga", "Ga", "Ga", "Y", "Y", "Ga", "Ga", "Ga", "Ga", "Ga", "Ga", "Ga", "Ga", "Ga", "Ga", "Ga", "Ga", "Ga", "Ga", "Y", "Y", "Ga", "Ga", "Ga", "Ga", "Ga", "Ga", "Ga", "Ga", "Ga", "Ga", "Ga", "Ga", "Y", "Y", "Ga", "Ga", "Ga", "Ga", "Ga", "Ga", "Ga", "Ga", "Ga", "Ga", "Ga", "Ga", "Y", "Y", "Ga", "Ga", "Ga", "Ga", "Ga", "Ga", "Ga", "Ga", "Ga", "Ga"], "cartesian_positions_angstrom": [[9.522, 3.3, -16.907], [3.953, 6.167, -16.556], [2.756, 1.18, -16.513], [-4.82, 8.65, -16.878], [-0.172, 6.138, -16.41], [6.464, 1.283, -16.029], [1.625, 8.694, -15.89], [2.326, 4.37, -15.765], [-0.9, 9.28, -15.651], [4.745, 3.321, -15.252], [9.161, 0.327, -15.138], [5.603, 7.308, -15.125], [8.671, 4.574, -14.876], [-0.434, 2.511, -14.373], [-3.175, 7.568, -14.29], [7.949, 2.312, -14.038], [6.211, 5.06, -14.087], [3.098, 7.178, -13.741], [1.664, 0.241, -13.8], [0.03, 7.85, -13.792], [2.69, 2.54, -13.68], [5.124, 9.328, -13.672], [-1.064, 5.519, -13.534], [1.291, 4.768, -13.52], [5.28, 0.968, -13.228], [5.853, 5.477, -11.62], [7.648, 2.196, -11.526], [-3.79, 9.002, -11.507], [-0.052, 2.232, -11.497], [3.977, 8.886, -11.434], [0.048, 8.757, -11.416], [3.704, 2.323, -11.312], [1.932, 5.544, -11.303], [-1.884, 5.554, -11.31], [-3.849, 6.719, -10.733], [1.978, 9.959, -10.698], [3.961, 6.63, -10.676], [5.753, 3.334, -10.639], [9.576, 3.299, -10.62], [-1.891, 10.009, -10.594], [0.062, 0.061, -10.571], [1.778, 3.339, -10.482], [0.015, 6.624, -10.453], [-3.848, 6.69, -8.327], [1.943, 9.988, -8.303], [3.88, 6.642, -8.284], [5.773, 3.326, -8.267], [9.571, 3.322, -8.26], [-1.881, 10.015, -8.234], [-5.751, 9.992, -8.232], [1.903, 3.334, -8.166], [0.021, 6.674, -8.143], [7.679, 4.47, -7.479], [5.783, 7.772, -7.468], [5.81, 1.115, -7.464], [9.622, 1.108, -7.467], [-1.932, 7.785, -7.466], [3.853, 4.434, -7.461], [1.966, 7.78, -7.466], [1.938, 1.103, -7.447], [-0.039, 4.431, -7.442], [7.693, 4.442, -5.104], [5.77, 7.773, -5.104], [9.616, 1.11, -5.104], [0.0, 4.442, -5.104], [-1.923, 7.773, -5.104], [1.923, 1.11, -5.104], [3.846, 4.442, -5.104], [1.923, 7.773, -5.104], [5.77, 1.11, -5.104], [-1.923, 5.552, -4.318], [-3.846, 8.883, -4.318], [0.0, 2.221, -4.318], [1.923, 5.552, -4.318], [0.0, 8.883, -4.318], [3.846, 2.221, -4.318], [5.77, 5.552, -4.318], [3.846, 8.883, -4.318], [7.693, 2.221, -4.318], [-1.923, 5.552, -1.963], [-3.846, 8.883, -1.963], [0.0, 2.221, -1.963], [1.923, 5.552, -1.963], [0.0, 8.883, -1.963], [3.846, 2.221, -1.963], [5.77, 5.552, -1.963], [3.846, 8.883, -1.963], [7.693, 2.221, -1.963], [0.0, 6.662, -1.178], [-1.923, 9.993, -1.178], [1.923, 3.331, -1.178], [3.846, 6.662, -1.178], [1.923, 9.993, -1.178], [5.77, 3.331, -1.178], [-3.846, 6.662, -1.178], [0.0, 0.0, -1.178], [-1.923, 3.331, -1.178], [0.0, 6.662, 1.178], [-1.923, 9.993, 1.178], [1.923, 3.331, 1.178], [3.846, 6.662, 1.178], [1.923, 9.993, 1.178], [5.77, 3.331, 1.178], [-3.846, 6.662, 1.178], [5.77, 9.993, 1.178], [-1.923, 3.331, 1.178], [1.923, 7.773, 1.963], [5.77, 1.11, 1.963], [3.846, 4.442, 1.963], [5.77, 7.773, 1.963], [9.616, 1.11, 1.963], [7.693, 4.442, 1.963], [-1.923, 7.773, 1.963], [1.923, 1.11, 1.963], [0.0, 4.442, 1.963], [1.923, 7.773, 4.318], [5.77, 1.11, 4.318], [3.846, 4.442, 4.318], [5.77, 7.773, 4.318], [9.616, 1.11, 4.318], [7.693, 4.442, 4.318], [-1.923, 7.773, 4.318], [1.923, 1.11, 4.318], [0.0, 4.442, 4.318], [3.846, 8.883, 5.104], [7.693, 2.221, 5.104], [5.77, 5.552, 5.104], [-3.846, 8.883, 5.104], [0.0, 2.221, 5.104], [-1.923, 5.552, 5.104], [0.0, 8.883, 5.104], [3.846, 2.221, 5.104], [1.923, 5.552, 5.104], [5.795, 5.564, 7.451], [3.866, 8.873, 7.456], [-0.01, 8.861, 7.457], [3.832, 2.204, 7.453], [7.683, 2.198, 7.456], [-0.001, 2.198, 7.463], [1.917, 5.558, 7.472], [-3.823, 8.89, 7.462], [-1.916, 5.547, 7.474], [5.75, 3.329, 8.175], [3.86, 6.649, 8.224], [1.916, 9.956, 8.204], [1.913, 3.329, 8.235], [-3.819, 6.681, 8.261], [-5.749, 9.976, 8.262], [9.609, 3.311, 8.234], [3.872, -0.001, 8.286], [-0.005, 6.661, 8.3], [5.738, 3.375, 10.498], [3.932, 6.654, 10.566], [1.929, 9.96, 10.545], [-5.727, 9.936, 10.614], [1.863, 3.312, 10.591], [-3.854, 6.732, 10.618], [9.584, 3.284, 10.591], [3.894, 0.048, 10.672], [-0.024, 6.654, 10.694], [7.643, 4.484, 11.292], [1.998, 7.704, 11.37], [3.822, 4.445, 11.396], [9.631, 1.008, 11.369], [5.856, 1.223, 11.4], [1.929, 1.079, 11.477], [-1.943, 7.815, 11.535], [-0.08, 4.437, 11.492], [5.773, 7.765, 11.547], [0.202, 9.038, 13.288], [6.846, 4.436, 13.564], [1.706, 3.31, 13.552], [2.922, 7.837, 13.706], [9.1, 0.33, 13.697], [4.423, 4.399, 13.781], [9.508, 3.199, 13.593], [6.84, 1.846, 13.723], [2.054, 0.371, 13.956], [-0.581, 5.506, 14.215], [-2.565, 8.137, 14.034], [5.941, 7.587, 14.447], [-0.268, 0.913, 14.836], [-3.141, 5.834, 14.816], [3.72, 2.011, 15.292], [1.007, 6.974, 15.373], [3.425, 6.026, 15.54], [-0.126, 3.372, 15.819], [5.979, 0.967, 15.849], [-0.954, 8.783, 16.093], [5.775, 4.021, 16.534], [2.759, 9.069, 16.569], [2.252, 3.934, 16.398], [-5.537, 9.361, 16.915], [2.647, -0.063, 17.388], [-2.428, 4.203, 16.782], [-3.943, 6.469, 17.177], [-1.15, 1.508, 17.349], [5.0, 7.006, 17.222], [7.868, 1.968, 17.208], [3.164, 2.347, 18.139], [0.323, 7.321, 17.883], [-2.207, 7.689, 18.451], [0.693, 2.957, 18.418], [0.447, 0.322, 19.336], [-1.028, 5.266, 18.544], [2.55, 5.514, 18.958], [5.375, 0.46, 18.853], [4.294, 8.189, 19.325], [7.249, 3.256, 19.309], [6.0, 5.699, 19.222], [8.437, 0.868, 19.592], [1.756, 8.478, 19.552], [4.688, 3.52, 19.681], [-3.105, 9.154, 20.331], [-0.046, 4.063, 20.547], [-3.902, 6.714, 20.813], [-1.125, 1.741, 20.912], [5.691, 8.421, 21.365], [8.974, 4.247, 20.812], [-0.757, 7.032, 21.321], [2.146, 2.058, 21.236], [2.972, 7.16, 21.503], [5.977, 2.042, 21.413], [4.11, 4.416, 22.023], [1.184, 9.39, 21.93], [1.555, 5.118, 22.011], [4.404, -0.001, 21.912], [-0.358, 0.404, 22.966], [-3.13, 5.478, 22.962], [5.805, 6.015, 22.969], [8.621, 1.137, 22.824], [3.591, 8.554, 23.482], [6.976, 3.362, 23.267], [-0.922, 3.46, 23.638], [-3.812, 8.492, 23.536], [0.834, 6.248, 24.135], [4.049, 1.775, 23.703], [2.34, 3.832, 24.096], [-0.832, 9.038, 24.311], [-1.626, 6.6, 24.596], [1.347, 1.453, 24.392], [5.268, 7.104, 25.176], [8.113, 2.002, 25.167], [4.24, 4.68, 25.574], [1.423, 9.585, 25.217]]}}], "notes_on_the_results": {"notes": ["the search could add or remove atoms at the chemical potentials given, as if from a reservoir, and the interface energy includes what that gained; had the two crystals been their only source, with pure elements left over, the same cells would give 0.87 J/m², or less if those elements reacted in turn"]}, "run_times": ["structure search with the learned potential PET-MAD, 2 runs (243 to 245 atoms): 1,221 to 1,235 s each on 16 vCPUs (AMD EPYC).", "r²SCAN relaxation in our DFT code, 2 runs (243 to 245 atoms): 108 to 226 s each on 60 vCPUs (AMD EPYC).", "r²SCAN single point in our DFT code (243 atoms): 879 s on 60 vCPUs (AMD EPYC).", "r²SCAN single point in our DFT code (245 atoms): 248 s on 60 vCPUs (AMD EPYC)."]}